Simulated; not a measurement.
{"formula": "Ni3Sn2", "space_group": "R-3m", "property": "orbital make-up of the electronic states", "method": {"name": "r²SCAN, with Löwdin's projections of the states", "program": "our DFT code", "known_error": "In our tests on 61 crystals, our DFT code and VASP agreed within 0.05 eV on a centre and 1 point on a share nine times in ten, but another choice of orbitals often changes a share by 10 to 60% of itself, and typically moves a centre by 0.1 eV, or by 0.3 for an early metal's d and 0.7 for a metal's p."}, "notes": ["Our DFT code projects the states on free atoms' orbitals, made orthogonal by Löwdin's method, and our own script averages over energy, so counts and shares are approximate.", "A shell's centre is the mean energy of the middle 80% of its filled states, over all its element's atoms, and its marks are the means around their 10% and 90% points. Its count includes its share of the bonds, so a formally empty shell has one too.", "Energies are from the Fermi level, and states are counted down to −12 eV, or −17 for Sn 5s and Sn 5p. A shell may have gaps between its marks, so its centre is a mean and needn't be a level. Weight in a distant band can pull a mark far out, and the centre too.", "Densities of states are of both spins, and are converged to about 5%, except beside narrow peaks and in dips. Those at the Fermi level are averaged over about 0.1 eV, so beside a steep edge they take in its tail.", "The rest of the states lies in shells that aren't named, such as most elements' outer s, or in no orbital, as between the atoms. Most metals' empty p shells aren't projected on, so their neighbours' counts and shares take in part of that weight.", "These states are calculated without spin–orbit coupling, which would split Sn 5p."], "caution": "The crystal's structure or ground state is in some doubt; see the notes after the results.", "structure": {"cell": {"a": 5.219, "c": 19.551}, "sites": [["Ni", "18h", 0.1608, 0.8392, 0.4415], ["Sn", "6c", 0, 0, 0.117], ["Sn", "6c", 0, 0, 0.33]], "relaxed_in": "r²SCAN", "starting_structure": "a guess, made by putting other elements into another crystal's structure, and relaxing or resizing it with learned potentials"}, "values": {"filled_shells": {"Ni 3d": {"electrons_per_atom": 8.9, "centre_eV": -1.99, "lower_mark_eV": -3.6, "upper_mark_eV": -0.9}, "Sn 5s": {"electrons_per_atom": 1.5, "centre_eV": -8.08, "lower_mark_eV": -10.6, "upper_mark_eV": -3.3}, "Sn 5p": {"electrons_per_atom": 2.8, "centre_eV": -3.96, "lower_mark_eV": -7.7, "upper_mark_eV": -1.3}}, "states_at_the_fermi_level_per_eV_per_atom": 0.56, "mean_states_per_eV_per_atom_in_ranges_from_the_fermi_level": {"−1.5 to 0 eV": 1.52, "−0.3 to 0 eV": 0.65, "0 to 0.3 eV": 0.44, "0 to 1.5 eV": 0.4}, "shares_at_the_fermi_level_percent": {"Ni 3d": 71, "Sn 5p": 23, "Sn 5s": 4, "the rest": 3}, "states_at_the_fermi_level_per_eV_per_atom_of_its_element": {"Ni 3d": 0.66, "Sn 5s": 0.053, "Sn 5p": 0.32}}, "ground_state": {"method": "r²SCAN", "program": "our DFT code", "energy_above_hull_meV_per_atom": 30, "magnetic_order": "none"}, "notes_on_the_results": {"notes": ["Within 1.5 eV of the Fermi level the density of states, per eV and atom and averaged over about 0.1 eV, is highest (3.72) at −1.15 eV. It stays above half of that from −1.48 to −0.98 eV. Within 1.5 eV of the Fermi level it is lowest (0.32) at the upper end of that range.", "The remaining notes are on the crystal's structure and ground state.", "The crystal lies 30 meV per atom above another structure of this formula, one from the Materials Project in space group Pnma."]}, "run_times": {"this_property": ["Our DFT code, r²SCAN single point with density of states (10 atoms, 8×8×8 k-mesh, 15×15×15 k-mesh for the density of states): 37 s on 16 vCPUs (Intel Xeon)."]}}